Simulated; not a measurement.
{"material": "amorphous Hf₇₀Ba₁₈Ti₁₂ oxide", "nominal_atomic_percent": {"Ba": 6.38, "Hf": 24.82, "O": 64.54, "Ti": 4.26}, "how_its_cells_were_made": "The learned potential PET-MAD-S 1.6 cooled 6 melts of about 100 atoms (starting temperature 4300 to 4500 K) at 95 to 99 K/ps, with its pressure corrected to DFT's, to 45% of their starting temperature, and then to 300 K in a few ps. VASP, in r²SCAN+rVV10 without spin, then relaxed each glass's atoms and volume at 0 K. Springs kept the hot anions from pairing. So fast a quench leaves more disorder than a real glass has, and the composition may really crystallise or unmix.", "cell": "Number 2 of 6. One cell's values scatter about the glass's.", "atoms_in_the_cell": {"Ba": 7, "Hf": 25, "O": 65, "Ti": 4}, "structure": {"method": "A learned potential's quench, last relaxed in r²SCAN+rVV10 by our DFT code.", "cubic_cell_side_angstrom": 11.332, "positions_angstrom": {"Ba": [[3.54, 7.89, 2.45], [9.56, 11.14, 1.23], [1.08, 3.23, 7.72], [5.07, 1.96, 7.64], [7.87, 4.96, 1.98], [7.69, 10.06, 8.39], [7.98, 8.32, 4.65]], "Hf": [[3.75, 4.17, 2.32], [3.55, 0.15, 2.25], [4.83, 10.54, 4.94], [3.55, 3.87, 10.41], [10.92, 8.72, 9.83], [6.12, 1.92, 2.75], [6.71, 1.88, 10.81], [8.15, 3.85, 5.84], [7.6, 8.47, 0.41], [5.48, 5.03, 4.95], [8.63, 5.25, 9.31], [11.24, 5.27, 10.99], [1.11, 2.31, 1.53], [2.72, 9.76, 7.95], [11.11, 4.33, 3.47], [9.82, 2.16, 9.83], [10.86, 6.32, 6.9], [2.6, 2.16, 4.68], [11.02, 0.77, 4.19], [2.6, 6.8, 9.25], [1.69, 0.47, 10.22], [0.78, 8.85, 4.75], [2.49, 5.77, 5.57], [5.16, 10.45, 10.98], [5.32, 6.6, 10.72]], "O": [[2.63, 3.42, 0.81], [6.91, 10.88, 5.7], [1.73, 5.12, 10.09], [5.31, 3.04, 10.04], [6.74, 8.01, 7.04], [1.81, 3.67, 3.27], [3.77, 7.94, 8.05], [9.12, 8.45, 1.93], [0.31, 10.35, 10.7], [1.24, 9.95, 6.38], [3.36, 10.59, 9.75], [9.01, 8.9, 10.41], [3.48, 7.45, 10.9], [2.32, 0.8, 0.74], [7.41, 2.45, 1.33], [10.36, 6.78, 8.81], [0.47, 5.2, 5.23], [9.0, 0.49, 3.69], [10.57, 4.06, 9.5], [1.68, 1.0, 3.15], [3.67, 5.57, 3.76], [6.97, 10.22, 0.85], [10.35, 9.8, 8.17], [3.21, 10.16, 3.77], [4.45, 6.24, 6.19], [6.97, 6.15, 9.64], [3.99, 2.18, 2.94], [0.02, 1.76, 11.16], [1.57, 0.18, 8.18], [6.18, 3.89, 6.35], [5.65, 3.97, 3.11], [4.44, 9.96, 6.88], [5.5, 0.07, 3.25], [0.12, 4.25, 1.3], [6.04, 0.35, 9.59], [10.65, 1.32, 8.31], [9.24, 5.67, 11.16], [10.21, 6.02, 2.76], [10.6, 7.84, 5.67], [9.23, 5.06, 7.13], [0.07, 7.3, 0.13], [5.33, 8.54, 4.78], [11.27, 10.26, 3.61], [1.41, 8.45, 8.89], [5.99, 8.65, 10.36], [3.12, 3.76, 5.82], [1.51, 6.0, 7.41], [10.83, 2.28, 2.81], [2.59, 2.31, 9.53], [10.01, 0.09, 5.93], [2.32, 7.65, 5.03], [9.44, 3.86, 4.36], [7.27, 5.68, 4.67], [8.37, 2.07, 6.69], [5.25, 0.99, 0.79], [0.82, 7.96, 2.82], [3.93, 0.98, 5.53], [0.86, 1.74, 5.58], [3.93, 9.94, 1.11], [4.19, 5.47, 9.29], [7.14, 2.21, 4.44], [8.53, 0.85, 10.5], [6.41, 7.0, 1.12], [8.06, 3.32, 9.74], [4.56, 5.05, 0.66]], "Ti": [[10.72, 7.51, 1.89], [11.2, 11.11, 7.31], [8.13, 0.83, 5.28], [5.07, 8.01, 6.61]]}}, "density": {"method": "The volume that VASP's r²SCAN+rVV10 gave after the learned potential's quench.", "known_error": "It was 4% from the measured density (root mean square) in 45 oxide glasses and dense films.", "g_per_cm3": 7.59}, "thermal_conductivity": {"method": "Calculated by the harmonic theory of Allen and Feldman, in r²SCAN+rVV10 without spin, by our plane-wave PAW DFT code. That relaxed the cell's atoms again at its volume, to 0.003 eV/Å, and found its force constants by perturbation theory, at 500 eV and Γ. They were interpolated to 4×4×4 wavevectors, with the long-ranged forces of the Born charges. A mode's diffusivity sums its couplings to the others by the heat flux, and we gave that sum's delta function a Gaussian's standard deviation of 1 meV, which is four spacings of the lower half of the modes. The modes have Bose–Einstein statistics, and the structure is frozen at every temperature. Anharmonicity, the long free paths of sound waves, any electrons' heat and a film's interfaces are left out.", "known_error": "It usually reads low, and it failed its check on films. For about 55 bulk oxide glasses at room temperature, it gave a median 0.8 of the measured value, and 0.65 to 1.1 for eight in ten. About a quarter of those were measured as diffusivities, which we multiplied by our own heat capacities. For 19 oxide and nitride films the median was 0.8 too, but that range was 0.5 to 1.6, and it predicted the changes between one laboratory's films no better than assuming none. In–Zn and In–Ga–Zn oxides read 0.45 to 0.75, and no oxide of Hf or Zr could be checked. Other temperatures are nearly unchecked, and the cold values can be much lower still, as Si₃N₄'s was at 100 K.", "cautions": ["Some of these results are doubtful; see the notes after them."], "at_300_k_w_per_m_k": 0.651, "along_x_y_and_z_at_300_k_w_per_m_k": [0.686, 0.65, 0.619], "by_temperature_w_per_m_k": {"100 K": 0.347, "150 K": 0.46, "200 K": 0.545, "250 K": 0.607, "300 K": 0.651, "400 K": 0.708, "500 K": 0.74, "600 K": 0.759}, "notes_on_the_results": {"cautions": ["In this cell, some interpolated modes away from Γ are imaginary, and are left out."]}}, "dielectric_response": {"method": "Perturbation theory in r²SCAN+rVV10 by our DFT code, on a shifted 2×2×2 mesh, with the ions' part from the harmonic modes at Γ. One soft mode can dominate that part in a cell.", "known_error": "These weren't themselves checked against measurements. In 356 oxide cells both constants were a median 2% above those of a method in VASP, whose static constant erred by about 25% against measured oxides. That one was 1.6 to 1.8 times too high for five of nine films with much La or Zr, and only 0.4 to 0.6 of the four highest measured constants, those of Nb₂O₅, SrTa₂O₆, LaLuO₃ and a bismuth borate.", "electronic_dielectric_constant": 3.97, "static_dielectric_constant": 17.9, "mean_born_charges_e": {"Ba": 2.82, "Hf": 4.82, "O": -2.42, "Ti": 4.29}}, "run_times": ["r²SCAN+rVV10 relaxation, perturbation theory with a field and Allen–Feldman sums in our DFT code (101 atoms): 1,601 s on 16 vCPUs (Intel Xeon)."]}